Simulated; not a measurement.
{"step": "CH3I* → CH3* + I*", "face": "γ-TiAl(110)", "about": "Part of a network of reactions for the thermal atomic layer deposition of TiAl on itself. The slab was cut from the crystal at rev-vdW-DF2's lattice (a = 2.808, c = 4.064 Å), and is 8.4 Å thick, with its lowest 57% of atoms held and Al outermost. Its indices are those of the usual four-atom cell, whose a is √2 times that one. In rev-vdW-DF2 it had the lowest surface energy, by only 1 to 3%, of 8 endings of 5 low-index faces that aren't polar, each in its smallest cell, at chemical potentials midway between those of the film's equilibria with its two neighbouring solids. In rev-vdW-DF2's tests of this slab with Cl, CO and an adatom, a finer k-mesh than the energies' moved an energy of adsorption by up to 0.02 eV (1.3%), a wider cell (where the site was the same) by 0.02 eV (1.4%), and more held layers by 0.09 eV (6.0%), where the percentages are of those energies' mean size. The film is taken to be this form of the crystal, though it may grow in another, or be amorphous. The clean slab has no moment in rev-vdW-DF2, but r²SCAN+rVV10 has a magnetic state that is 5 meV an atom lower, which isn't used.", "method": "Plane-wave PAW DFT in our DFT code. rev-vdW-DF2 made the structures and vibrations, from starts that learned potentials proposed, and r²SCAN+rVV10, optB88-vdW and RPBE are single points on those structures. optB88-vdW is close kin to rev-vdW-DF2, so their agreement shows little, and RPBE has no dispersion, so it binds large fragments too weakly. A star marks what is adsorbed. Each fragment is alone in its cell on a clean face, where a film that grows is crowded and rough. Energies are electronic, with no zero-point energy unless they say so. The slab is Al48Ti36, with its lowest 48 atoms held, in a cell of 1.37 nm² by 27.5 Å, with a dipole correction. Its k-mesh is 2×2 shifted for structures and 3×3 for energies, which are extrapolated from a Gaussian smearing of 0.2 eV. Each energy had a search for lower electronic states. rev-vdW-DF2's also tested for a magnet, and the other methods have spin only where it found one. Wavenumbers are with the slab held still, so by the reduced mass the stretch of a bond to one of its atoms is too low, by up to about half where that atom is much the lighter. Reactants and products are each at their lowest found, and apart, from runs that aren't among those timed here. Free molecules and solids were relaxed in rev-vdW-DF2 too, in cells and meshes of their own, and each method has one cutoff for them and the slab. Atoms count as bonded within 1.22 times the sum of their covalent radii plus 0.1 Å, and hollows of different stacking aren't told apart.", "search": "The learned potential PET-MAD began 18 scans and 40 guesses with the bonds half made, and refined the lowest, which it also tried at 24 other places. Another learned potential climbed from 32 copies of the lowest tops. DFT tried 3 of the lowest paths, and a lower one may exist. Moves between sites and conformers are taken to be faster than the step. One calculator jumped between all these structures, which is the likely cause of any warning on its trajectory's energy.", "known_errors": ["Against 15 barriers of small molecules on Ru, Rh, Ir and NiAl, derived from measurements (three are those of functionals that match molecular beams, one of them RPBE), the mean absolute error was 0.41 eV (46% of the mean size) in rev-vdW-DF2, 0.50 (55%) in r²SCAN+rVV10, 0.35 (39%) in optB88-vdW and 0.16 (18%) in RPBE. On average rev-vdW-DF2 put the 7 from the gas 0.56 eV (77%) too low, the 5 splittings on the surface 0.29 eV (31%) too low and the 3 recombinations 0.28 eV (22%) too high. In rev-vdW-DF2, 29 differences between them of over 0.2 eV (0.87 on average) were 58% off, and 86% had the right sign. So rev-vdW-DF2 missed our pass mark (0.2 eV and 25%, with differences under 50% off and 85% right in sign). RPBE met it. Trends between faces are barely tested. No measured case had a halogen, a precursor or a large ligand, or was on Mo or a silicide.", "A random 162 steps were searched again on PET-MAD alone, about three times as hard and from another seed. In rev-vdW-DF2 its top was over 0.1 eV lower (about 14% of a typical barrier) in 24, and that much higher in 11. Only 10 of the lower ones were converged saddles that lead to the products, and those were at most 0.5 eV lower.", "As a test of the program alone, VASP made r²SCAN+rVV10 single points on the same structures for 1099 steps of smaller fragments without spin. Its barriers differed from our DFT code's by a mean 0.004 eV (0.6% of their mean size), and by at most 0.03."], "outcome": "The top is a saddle that was converged on DFT's forces, with a negative curvature along its mode. DFT relaxations from its two sides gave the structures before and after it. Those could stop at 0.05 eV/Å, so either may be a shelf and no true minimum.", "top_above_the_reactants_eV": {"rev-vdW-DF2": 0.61, "r²SCAN+rVV10": 0.71, "optB88-vdW": 0.59, "RPBE": 0.74, "range": "0.15 eV, 23% of their mean size (0.12 eV without RPBE)"}, "top_above_the_free_molecule_eV": {"rev-vdW-DF2": 0.18, "r²SCAN+rVV10": 0.26, "optB88-vdW": 0.12, "RPBE": 0.73, "range": "0.61 eV, 189% of their mean size (0.14 eV without RPBE)", "signs": "agree"}, "reaction_energy_eV": {"rev-vdW-DF2": -1.11, "r²SCAN+rVV10": -1.14, "optB88-vdW": -1.17, "RPBE": -1.08, "range": "0.09 eV, 8% of their mean size (0.06 eV without RPBE)", "signs": "agree"}, "rates": {"about": "By transition-state theory, at kT/h over the highest in free energy of the top and the two sides, with no tunnelling, diffusion or count of equivalent paths. Where two fragments meet, a constant is per site, and is to be multiplied by both coverages. The adsorbate's atoms vibrate harmonically on a rigid slab, with imaginary modes and those under 50 cm⁻¹ raised to that, which understates the entropy of what is loosely bound.", "°C": [200, 300, 400], "forward": {"rev-vdW-DF2_zero_point_change_to_the_top_eV": -0.06, "rev-vdW-DF2_prefactor_over_the_top_at_300_°C_per_s": "1.8e+12", "log10_rate_constant_per_s": {"rev-vdW-DF2": [6.3, 7.4, 8.2], "r²SCAN+rVV10": [5.3, 6.5, 7.4], "optB88-vdW": [6.6, 7.6, 8.3], "RPBE": [4.9, 6.2, 7.2], "range": [1.7, 1.4, 1.1], "range_without_RPBE": [1.3, 1.1, 0.9]}}, "backward": {"rev-vdW-DF2_zero_point_change_to_the_top_eV": 0.0, "rev-vdW-DF2_prefactor_over_the_top_at_300_°C_per_s": "2.4e+12", "log10_rate_constant_per_s": {"rev-vdW-DF2": [-5.9, -2.7, -0.4], "r²SCAN+rVV10": [-7.3, -3.9, -1.4], "optB88-vdW": [-6.3, -3.0, -0.7], "RPBE": [-7.0, -3.6, -1.2], "range": [1.4, 1.2, 1.0], "range_without_RPBE": [1.4, 1.2, 1.0]}}, "from_the_gas": {"about": "Of an ideal gas that is trapped at every collision, and then either leaves or takes this step, on 15 sites a nm².", "collisions_per_site_and_s_at_10_Pa": [6800.0, 6200.0, 5700.0], "log10_chance_per_collision": {"rev-vdW-DF2": [-4.6, -4.1, -3.7], "r²SCAN+rVV10": [-5.4, -4.8, -4.3], "optB88-vdW": [-3.9, -3.5, -3.3], "RPBE": [-10.4, -8.9, -7.8], "range": [6.5, 5.4, 4.5], "range_without_RPBE": [1.5, 1.3, 1.0]}}}, "in_rev-vdW-DF2": {"apart": {"CH3I*": "I to 1 Al", "CH3*": "C to 1 Al", "I*": "I to 2 Al"}, "along_the_path": {"before": {"eV_against_the_top_on_the_structures_mesh": -0.59, "parting_C1–I5_Å": 2.16, "bonded": "I to 1 Al"}, "top": {"eV_against_the_top_on_the_structures_mesh": 0.0, "parting_C1–I5_Å": 2.64, "bonded": "I to 1 Al"}, "after": {"eV_against_the_top_on_the_structures_mesh": -1.73, "parting_C1–I5_Å": 4.37, "bonded": "C to 1 Al; I to 2 Al"}}, "at_the_top": {"bonds_to_the_slab_Å": {"I5–Al(s)": [2.82]}, "own_bonds_Å": {"C1–H2": 1.08, "C1–H3": 1.08, "C1–H4": 1.09}, "bader_charge_e": -0.46, "bader_charges_e": {"C1": -0.24, "H2": 0.06, "H3": 0.06, "H4": 0.06, "I5": -0.4}, "work_function_eV": {"clean": 4.29, "with_it": 4.38}, "largest_move_of_a_slab_atom_Å": 0.17, "wavenumbers_cm-1": "365i 24 41 58 74 147 220 662 763 789 1326 1359 2999 3177 3232", "structure_Å": "C1 0.00 0.00 2.35; H2 -0.20 0.95 1.88; H3 -0.23 -0.93 1.84; H4 0.64 -0.03 3.24; I5 -2.57 0.03 2.96; Al(s) -2.67 0.03 0.15"}}, "notes": ["No barrier was sought between the gas and its adsorbed state."], "run_times": ["a search for a fragment's poses with the learned potential PET-MAD (89 atoms): 241 s on 16 vCPUs (Intel Xeon).", "a search for a step's saddles with the learned potential PET-MAD (89 atoms): 1,066 s on 16 vCPUs (AMD EPYC).", "rev-vdW-DF2 search for a saddle and its ends in our DFT code, with the learned potential PET-MAD choosing the steps, 2 runs (89 atoms): 270 to 901 s each on 16 vCPUs (AMD EPYC).", "rev-vdW-DF2 relaxation of a slab in our DFT code (84 atoms): 24 s on 16 vCPUs (AMD EPYC).", "rev-vdW-DF2 single point on a slab in our DFT code, with a search for lower electronic states, 3 runs (84 to 89 atoms): 22 to 407 s each on 16 vCPUs (AMD EPYC).", "r²SCAN+rVV10 single point on a slab in our DFT code, with a search for lower electronic states, 2 runs (84 to 89 atoms): 122 to 147 s each on 16 vCPUs (AMD EPYC).", "optB88-vdW single point on a slab in our DFT code, with a search for lower electronic states, 2 runs (84 to 89 atoms): 37 to 61 s each on 16 vCPUs (AMD EPYC).", "RPBE single point on a slab in our DFT code, with a search for lower electronic states, 2 runs (84 to 89 atoms): 27 to 49 s each on 16 vCPUs (AMD EPYC).", "searches for saddles and their ends with a learned potential, and not DFT (89 atoms): 26 s on one shared H100.", "rev-vdW-DF2 force constants of an adsorbate by finite differences in our DFT code (89 atoms): 1,154 s on 16 vCPUs (Intel Xeon)."]}